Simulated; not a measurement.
{"formula": "CrGe2F6", "space_group": "C2/c", "property": "relaxed structure and formation energy", "method": {"name": "r²SCAN+U+rVV10 (U = 1 eV on Cr)", "program": "dft", "known_error": "On oxides and halides with a U in our tests, it missed measured formation enthalpies by 0.03 eV per atom and volumes by 2% on average; but in 131 F-rich crystals, r²SCAN+rVV10, mostly without a U, made every volume smaller than the measured one, by 6% on average. Its competing phases and elements may have used any of our builds. Put on one zero, their energies agreed within 0.13 meV per atom in nine of ten, but about one magnetic run in fifty ended in another state."}, "notes": ["A learned potential took the relaxation's first steps, and DFT finished it. No distortion of lower symmetry was looked for, except any that an order of spins or orbitals brings, so the crystal may be unstable against one.", "The hull is built from a list of measured and predicted phases of these elements, in the same method. Most of those were relaxed by a learned potential and then loosely by DFT, which in a few left the potential's cell as it was.", "The energies of the metals with a U, and of O₂, F₂ and Cl₂, each have a shift that is fitted to measured formation enthalpies.", "In our tests on fluorides of Cr and Co, the method favoured the metal's higher valence by about 0.2 eV per metal atom, which bears on the energy above the hull.", "A label such as F1 counts that element's sites, in the structure's order.", "The formation energy is relative to Cr's fitted energy, diamond Ge and F₂'s fitted energy.", "In our tests on five chlorides and bromides, the gap in r²SCAN with a U was up to 1.5 eV too narrow. We have tested no fluoride, whose gap may be several eV too narrow.", "r²SCAN+U+rVV10 can choose the wrong magnetic order, or give one to a crystal that really has none."], "caution": "Some of these results are doubtful; see the notes after them.", "structure": {"cell": {"a": 9.329, "b": 10.723, "c": 5.35, "beta": 108.26}, "sites": [["Cr", "4e", 0, 0.0852, 0.25], ["Ge", "8f", 0.1483, 0.3738, 0.1315], ["F", "8f", 0.1173, 0.3457, 0.4515], ["F", "8f", 0.1267, 0.0712, 0.6209], ["F", "8f", 0.1467, 0.1998, 0.1011]], "relaxed_in": "r²SCAN+U+rVV10 (U = 1 eV on Cr)", "before_relaxation": {"source": "a calculated one from the Alexandria database", "space_group": "C2/c", "cell": {"a": 9.417, "b": 11.702, "c": 5.471, "beta": 103.21}, "sites": [["Cr", "4e", 0, 0.0772, 0.25], ["Ge", "8f", 0.1549, 0.3746, 0.1486], ["F", "8f", 0.0922, 0.3804, 0.4619], ["F", "8f", 0.1197, 0.0655, 0.6044], ["F", "8f", 0.1444, 0.2121, 0.1597]]}}, "values": {"formation_energy_eV_per_atom": -2.279, "energy_above_hull_meV_per_atom": 176, "band_gap_eV": 1.91, "gap_is_direct": false, "least_direct_gap_eV": 1.97, "density_g_per_cm3": 4.07, "volume_Å3_per_atom": 14.12, "magnetic_order": "antiferromagnetic", "kind_of_order_is_decided_in_this_method": true, "net_moment_μB_per_formula_unit": 0.0, "dimensions_of_bonding": 3, "is_polar": false, "nearest_neighbours_Å": {"Ge–F": 1.85, "Cr–F": 1.97}, "neighbours": {"Cr": "6 F (2 at 1.97, 2 at 2.17 and 2 at 2.28 Å) [CrF₆ octahedron, uneven bonds, angles 81 to 111°]", "Ge": "4 F (2 at 1.85 to 1.87 and 2 at 2.18 to 2.40 Å, the nearest two 85° apart) [GeF₄, all to one side, with angles of 72 to 153°; 1 more F at 2.71 Å]", "F1": "2 Ge at 1.85 and 2.40 Å (105° apart)", "F2": "2 Cr at 1.97 and 2.28 Å and 1 Ge at 2.18 Å", "F3": "1 Ge at 1.87 Å and 1 Cr at 2.17 Å (Ge–F–Cr 121°)"}, "shortest_distances_of_other_pairs_Å": {"Cr–Cr": 3.24, "Ge–Ge": 3.39, "Cr–Ge": 3.53}, "lowest_mixture_of_other_formulas": [{"formula": "Ge3F8", "space_group": "P2_1/c", "share_of_atoms": 0.458, "formation_energy_eV_per_atom": -2.404, "structure_is_from": "the Materials Project"}, {"formula": "CrF3", "space_group": "R-3c", "share_of_atoms": 0.444, "formation_energy_eV_per_atom": -3.045, "structure_is_from": "the Materials Project"}, {"formula": "Ge", "share_of_atoms": 0.097}], "energy_above_that_mixture_meV_per_atom": 176}, "notes_on_the_results": {"notes": ["The crystal's relaxation moved far from the starting structure.", "Through its 6 F, Cr shares edges with 2 Cr, and corners with 6 Ge. Through its 4 F, Ge shares an edge with 1 Ge, and corners with 3 Cr.", "Another structure of this formula, one from Alexandria in space group P-1, lies 45 meV per atom below the crystal. That structure has a formation energy of −2.325 eV per atom and 15.1 Å³ per atom, and is listed with 9 atoms in its primitive cell. On its own mesh of k-points, that structure's gap is 2.0 eV in r²SCAN+U+rVV10 (a full calculation may find another magnetic order, and a gap that differs by about 1 eV).", "Occupations of the d shells' natural orbitals, out of 1 for each spin, with U = 1 eV on Cr: Cr, majority 0.99 × 2, 0.98 × 2, 0.16 and minority 0.12, 0.07, 0.04 × 2, 0.02.", "The electrons with a U may settle in several states, and this is the lowest that a search found in this cell.", "The band gap is indirect, from the zone-boundary point k = (0.5, 0.5, 0) to the zone-boundary point k = (0, 0, 0.5). The least direct gap lies at the zone-boundary point k = (0, 0, 0.5). Here k is in the reciprocal axes of the conventional cell."]}, "run_times": {"relaxation_and_ground_state": ["The learned potential PET-OMat, first guess at the structure, which DFT may not use (18 atoms): 7 s on 4 vCPUs (AMD EPYC).", "r²SCAN+U+rVV10 single point, 4 runs (18 atoms, spin-polarised): from 16 s (30 k-points) to 24 s (24 k-points, light settings) on 4 vCPUs (AMD EPYC), summing to 82 s.", "r²SCAN+U+rVV10 single point, 21 runs (spin-polarised): from 7 s (18 atoms, 45 k-points, light settings) to 27 s (18 atoms, 168 k-points) on 16 vCPUs (AMD EPYC), summing to 4.8 min.", "r²SCAN+U+rVV10 search for the lowest filling of the orbitals, 2 runs (18 atoms, 12 k-points, spin-polarised, light settings): 22 to 71 s each on 4 vCPUs (AMD EPYC).", "r²SCAN+U+rVV10 relaxation, 4 runs (spin-polarised): from 10 s (18 atoms, 45 k-points, 2 steps) to 48 s (36 atoms, 16 k-points, 14 steps) on 16 vCPUs (AMD EPYC), summing to 1.7 min.", "r²SCAN+U+rVV10 single point with band energies, 3 runs (18 atoms, 168 k-points, spin-polarised): from 20 s (bands at 11 k-points) to 46 s (bands at 94 k-points) on 16 vCPUs (AMD EPYC), summing to 97 s.", "Together these used 2.4 vCPU-hours."]}}